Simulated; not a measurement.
{"formula": "La2Te", "space_group": "Cmcm", "property": "plasma frequency and Fermi velocity", "method": {"name": "r²SCAN+rVV10", "program": "The DFT code and BoltzTraP2 26.3.1", "known_error": "In our tests on 28 metals, its plasma frequencies missed the measured ones by 13% in the median and were mostly too high, most of all in the magnets Fe and FeSn, at 1.7 and 2.6 times the measured."}, "notes": ["BoltzTraP2 interpolated the bands from 509 irreducible k-points. The sums over the Fermi surface are at 300 K, without spin–orbit coupling. The plasma frequency is Drude's, unscreened. All electrons are taken to have one mean free path λ, which isn't calculated. Correlations that make electrons heavier are left out."], "caution": "The crystal's structure or ground state is in some doubt; see the notes after the results.", "structure": {"cell": {"a": 4.149, "b": 14.818, "c": 6.47}, "sites": [["La", "4a", 0, 0, 0], ["La", "4c", 0, 0.3046, 0.25], ["Te", "4c", 0, 0.6378, 0.25]], "relaxed_in": "r²SCAN+rVV10", "starting_structure": "a calculated one from the Alexandria database"}, "values": {"plasma_frequency_eV": 3.2, "rms_fermi_velocity_1e5_m_per_s": 3.89, "resistivity_times_mean_free_path_1e-16_ohm_m2": 19.9, "lowest_plasma_frequency_eV": 1.8, "highest_plasma_frequency_eV": 4.54, "resistivity_times_mean_free_path_along_best_axis_1e-16_ohm_m2": 10.7, "resistivity_times_mean_free_path_along_worst_axis_1e-16_ohm_m2": 46.8}, "ground_state": {"method": "r²SCAN+rVV10", "program": "dft", "energy_above_hull_meV_per_atom": 34, "magnetic_order": "none"}, "notes_on_the_results": {"notes": ["The plasma frequency is 4.54 eV along c, 2.64 along a and 1.80 along b, with a root mean square of 3.20. On their own k-mesh, these sums have 0.86 states per eV and atom at the Fermi level.", "The resistivity times λ is 10.7 × 10⁻¹⁶ Ω m² along c, 27.9 along a and 46.8 along b, with a harmonic mean of 19.9.", "The remaining notes are on the crystal's structure and ground state.", "The crystal lies 34 meV per atom above another structure of this formula, one from Alexandria in space group I4/mmm."]}, "run_times": {"this_property": ["r²SCAN+rVV10 single point with band energies, 5 runs (6 atoms, 240 k-points): from 8 s (bands at 83 k-points) to 13 s (bands at 320 k-points) on 16 vCPUs (AMD EPYC), summing to 57 s.", "BoltzTraP2, band interpolation and Boltzmann transport, 3 runs (6 atoms): from 3 s (6 bands, 83 irreducible k-points) to 5 s (7 bands, 509 irreducible k-points) on 4 vCPUs (Intel Xeon), summing to 12 s.", "Together these used 16 vCPU-minutes."]}}